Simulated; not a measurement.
{"reaction": "As(NMe2)3 → As(NMe2)2 + NMe2", "what": "Loss of NMe2 from tris(dimethylamino)arsine as a radical, in the gas", "ligands": {"NMe2": "dimethylamido"}, "about": "Each species is calculated as one uncharged molecule in vacuum, in its lowest form found, whatever its form in a real solid, liquid or vapour. Molecules are chosen to fill series, and some have never been made.", "series": ["Loss of NMe2 from M(NMe2)3 as a radical, in the gas", "Loss of X from AsX3 as a radical, in the gas", "Loss of NMe2 from As(NMe2)Z2 as a radical, in the gas", "Loss of NMe2 from As(NMe2)ₙ as a radical, in the gas"], "method": {"program": "The DFT code, in Gaussian basis sets, with all electrons and scalar relativity (X2C).", "structures": "Shapes, conformers and spins were searched with the learned potential OrbMol-v2. The lowest few of each spin were then relaxed in PBE0-D3(BJ), which also gave the harmonic vibrations. That used x2c-TZVPPall on C and H, and the energies' basis on other atoms.", "energies": "Single points on those structures, each with a search for lower electronic states, in x2c-TZVPPall (quadruple zeta from K on) with added diffuse functions, and with no counterpoise correction. Open shells are unrestricted, and so is a singlet where that lowers it. Each species has the spin that is lowest in ωB97M-V, which is the main method. ωB97M(2) is a double hybrid.", "CCSD(T)": "On restricted Hartree–Fock orbitals, in x2c-TZVPPall, plus MP2's change on going to x2c-QZVPPall with added diffuse functions. Hf to Hg instead have cc-pwCVTZ-PP and cc-pwCVQZ-PP, with core potentials. The valence is correlated, with any shells just under it, and the rest is frozen. It isn't extrapolated to a complete basis.", "thermal_terms": "An ideal gas at 1 bar, of rigid rotors with PBE0-D3(BJ)'s unscaled harmonic vibrations. The entropy of modes under about 100 cm⁻¹ is damped by Grimme's formula. Only one conformer counts, so entropies and free energies of floppy molecules are rough. All the methods share these terms, and the spin–orbit shift.", "charges_and_bond_orders": "Intrinsic charges and spin populations come from the DFT code's own form of intrinsic atomic orbitals, and bond orders are Wiberg–Mayer indices in similar orbitals.", "spin_orbit_coupling": "Only degenerate radicals' first-order lowering is counted, from their PBE0 orbitals, or for a free atom from the DFT code's built-in PBE atom."}, "check_against_measurements": "This reaction counts as unchecked, as the check had too few cases like it. On 36 measured main-group bond enthalpies (nearly all to H, halogens or alkyls, and none of them to Ga or In), ωB97M-V is off by a mean of 10 kJ/mol (3.1%), and passes the marks that were set beforehand.", "check_of_the_search": "Of 139 random reactions that were searched again, with 2.5 times the effort and other random starts, 0 of 263 species and 2 of 32 saddles came out over 4 kJ/mol lower. The largest fall in a barrier was 41 kJ/mol (13%). The reaction enthalpies moved by a mean of 0.1 kJ/mol (0.04%). That leaves out 1 whose repeat hadn't ended.", "products_less_reactants": {"enthalpy_at_298_K_kJ_per_mol": {"ωB97M-V": 239.6, "PBE0-D3(BJ)": 228.0, "r²SCAN-D4": 212.7, "ωB97M(2)": 250.0, "CCSD(T)": 246.2}, "agreement": "The 5 values agree on its sign. They span 37 kJ/mol, or 16% of ωB97M-V's.", "its_parts_kJ_per_mol": {"ωB97M-V electronic energy": 252.0, "spin–orbit shift": 0.0, "PBE0-D3(BJ) zero-point energy": -16.1, "heating to 298 K": 3.6}, "PBE0-D3(BJ)_entropy_at_298_K_J_per_mol_K": 210, "ωB97M-V_Gibbs_energy_at_1_bar_kJ_per_mol": {"298 K": 177, "500 K": 135, "700 K": 94}, "D3(BJ)_dispersion's_part_of_PBE0's_value_kJ_per_mol": 21.4}, "the_broken_bond_in_PBE0-D3(BJ)": {"ligand": "NMe2", "distances_Å": {"As–N": 1.865}, "bond_order": 0.84, "relaxed_force_constant_N_per_m": 282, "ligand's_intrinsic_charge_e": -0.3, "ligand's_Bader_charge_e": -0.48, "electronic_energy_to_part_the_unrelaxed_fragments_kJ_per_mol": 271, "their_relaxation_afterwards_kJ_per_mol": {"the rest": -30, "the ligand": -2}}, "ceilings_on_the_rate": {"method": "A rough ceiling, as no path was searched: the equilibrium constant, times the rate at which the two products would rejoin if every collision of hard spheres 5 Å across did so, and at most kT/h. A barrier to rejoining, a change of spin or the need to line up makes the real rate lower, perhaps by powers of ten. It's the forward rate alone, in the high-pressure limit, so a small molecule at a reactor's pressure can be far slower, and a surface far faster. The rates aren't checked against measurements, and an error of 10 kJ/mol changes one 8-fold at 300 °C. The methods share their entropies, whose error can be tenfold too, and isn't in the spread.", "200 °C": {"log10_of_the_rate_per_s": {"ωB97M-V": -5.7, "PBE0-D3(BJ)": -4.4, "r²SCAN-D4": -2.7, "ωB97M(2)": -6.8, "CCSD(T)": -6.4}, "spread_across_methods_in_powers_of_ten": 4.1, "in_ωB97M-V": {"set_by": "the products' parting", "ΔH_kJ_per_mol": 238, "log10_of_the_prefactor_of_exp(−ΔH/RT)_per_s": 20.6}}, "300 °C": {"log10_of_the_rate_per_s": {"ωB97M-V": -1.1, "PBE0-D3(BJ)": -0.1, "r²SCAN-D4": 1.3, "ωB97M(2)": -2.1, "CCSD(T)": -1.7}, "spread_across_methods_in_powers_of_ten": 3.4, "in_ωB97M-V": {"set_by": "the products' parting", "ΔH_kJ_per_mol": 237, "log10_of_the_prefactor_of_exp(−ΔH/RT)_per_s": 20.5}}, "400 °C": {"log10_of_the_rate_per_s": {"ωB97M-V": 2.0, "PBE0-D3(BJ)": 2.9, "r²SCAN-D4": 4.1, "ωB97M(2)": 1.2, "CCSD(T)": 1.5}, "spread_across_methods_in_powers_of_ten": 2.9, "in_ωB97M-V": {"set_by": "the products' parting", "ΔH_kJ_per_mol": 236, "log10_of_the_prefactor_of_exp(−ΔH/RT)_per_s": 20.4}}}, "species": [{"species": "As(NMe2)3", "name": "tris(dimethylamino)arsine", "formula": "C6H18AsN3", "spin": "singlet", "starts_relaxed": {"by the learned potential": 32, "by DFT, until clearly higher": 1}, "in_PBE0-D3(BJ)": {"bonds_to_the_centre": [{"ligand": "NMe2", "count": 1, "distances_Å": {"As–N": 1.865}, "bond_order": 0.84, "relaxed_force_constant_N_per_m": 282, "ligand's_intrinsic_charge_e": -0.3}, {"ligand": "NMe2", "count": 2, "distances_Å": {"As–N": 1.843}, "bond_order": 0.88, "relaxed_force_constant_N_per_m": 266, "ligand's_intrinsic_charge_e": -0.3}], "angles_degrees": {"N–As–N": [95, 109]}, "centre's_charge_e": {"intrinsic": 0.9, "Bader": 1.49}, "dipole_moment_D": 0.53, "highest_filled_level_eV": -5.78, "orbital_gap_eV": 5.54, "zero_point_energy_kJ_per_mol": 648.7, "entropy_at_298_K_J_per_mol_K": 493, "strongest_harmonic_infrared_bands_[cm⁻¹,km/mol]": [[972, 312], [2960, 300], [2967, 131], [2978, 168], [3025, 219]], "atoms_Å": "As 0.000 0.000 0.000; C -2.446 -0.604 1.182; N -1.620 0.512 0.770; C -1.475 1.476 1.841; H -2.518 -1.338 0.381; H -3.454 -0.242 1.410; H -2.067 -1.113 2.083; H -1.063 1.039 2.764; H -2.457 1.893 2.086; H -0.824 2.292 1.529; C -1.854 -0.380 -2.189; N -0.779 -0.917 -1.396; C 0.095 -1.799 -2.125; H -1.495 0.174 -3.069; H -2.463 0.291 -1.584; H -2.498 -1.191 -2.551; H -0.456 -2.679 -2.479; H 0.550 -1.321 -3.006; H 0.902 -2.150 -1.479; C 1.814 1.885 -0.958; N 0.440 1.697 -0.569; C -0.482 2.562 -1.258; H 1.979 1.740 -2.036; H 2.147 2.900 -0.710; H 2.458 1.184 -0.422; H -1.501 2.355 -0.931; H -0.435 2.446 -2.350; H -0.257 3.611 -1.029"}}, {"species": "As(NMe2)2", "name": "bis(dimethylamido)arsenic", "formula": "C4H12AsN2", "spin": "doublet", "⟨S²⟩_in_ωB97M-V": 0.754, "starts_relaxed": {"by the learned potential": 32, "by DFT, until clearly higher": 1}, "in_PBE0-D3(BJ)": {"bonds_to_the_centre": [{"ligand": "NMe2", "count": 2, "distances_Å": {"As–N": 1.838}, "bond_order": 1.0, "relaxed_force_constant_N_per_m": 282, "ligand's_intrinsic_charge_e": -0.24}], "angles_degrees": {"N–As–N": [96]}, "centre's_charge_e": {"intrinsic": 0.49, "Bader": 0.93}, "centre's_intrinsic_spin_population": 0.79, "dipole_moment_D": 0.79, "highest_filled_level_eV": -4.64, "orbital_gap_eV": 2.89, "zero_point_energy_kJ_per_mol": 429.8, "entropy_at_298_K_J_per_mol_K": 423, "strongest_harmonic_infrared_bands_[cm⁻¹,km/mol]": [[977, 207], [1232, 47], [1249, 49], [2972, 470], [3037, 174]], "atoms_Å": "As 0.000 0.000 0.000; C 1.884 1.959 0.613; N 1.614 0.841 -0.255; C 2.168 0.987 -1.578; H 2.963 2.058 0.778; H 1.524 2.914 0.202; H 1.413 1.805 1.586; H 1.824 1.909 -2.071; H 1.882 0.138 -2.198; H 3.263 1.023 -1.528; C -0.679 -2.364 -1.309; N 0.430 -1.525 -0.931; C 1.634 -2.258 -0.626; H -0.928 -3.113 -0.542; H -1.566 -1.756 -1.495; H -0.446 -2.905 -2.233; H 2.413 -1.573 -0.294; H 1.994 -2.782 -1.519; H 1.473 -3.009 0.161"}}, {"species": "NMe2", "name": "dimethylaminyl radical", "formula": "C2H6N", "smiles": "C[N]C", "spin": "doublet", "⟨S²⟩_in_ωB97M-V": 0.754}], "run_times": ["search over shapes, conformers and spins, with the learned potential OrbMol-v2, 3 runs (9 to 28 atoms): 11 to 231 s each on 4 vCPUs (AMD EPYC).", "PBE0-D3(BJ) relaxations and vibrations, in the DFT code (28 atoms): 178 s on 16 vCPUs (AMD EPYC).", "single points in four functionals, with PBE0's charges and bond orders, in the DFT code (28 atoms): 124 s on 16 vCPUs (AMD EPYC).", "PBE0-D3(BJ) relaxations and vibrations, in the DFT code (19 atoms): 198 s on 8 vCPUs (AMD EPYC).", "single points in four functionals, with PBE0's charges and bond orders, in the DFT code (19 atoms): 98 s on 8 vCPUs (AMD EPYC).", "PBE0-D3(BJ) relaxations and vibrations, in the DFT code (9 atoms): 16 s on 4 vCPUs (AMD EPYC).", "single points in four functionals, with PBE0's charges and bond orders, in the DFT code (9 atoms): 31 s on 4 vCPUs (AMD EPYC).", "CCSD(T) in a triple-zeta basis, and MP2 in a quadruple-zeta one, in the DFT code (28 atoms): 34 s on one H200.", "CCSD(T) in a triple-zeta basis, and MP2 in a quadruple-zeta one, in the DFT code, in which at least one calculation stopped for want of memory (19 atoms): 110 s on 16 vCPUs (AMD EPYC).", "CCSD(T) in a triple-zeta basis, and MP2 in a quadruple-zeta one, in the DFT code (19 atoms): 898 s on 32 vCPUs (AMD EPYC).", "CCSD(T) in a triple-zeta basis, and MP2 in a quadruple-zeta one, in the DFT code (9 atoms): 28 s on 8 vCPUs (AMD EPYC).", "PBE0-D3(BJ) single points of the two unrelaxed fragments, in the DFT code (19 atoms): 9 s on 8 vCPUs (AMD EPYC)."]}